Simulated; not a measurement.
{"formula": "CaLaON", "space_group": "Pmma", "property": "spin–orbit splittings at the band edges", "method": {"name": "r²SCAN with spin–orbit coupling", "program": "dft", "known_error": "In our tests on 11 semiconductors with no atom heavier than tellurium, r²SCAN's split-off energies were typically 5% under the measured ones (in Carrier and Wei, arXiv:cond-mat/0403409), while its gaps are usually too narrow, and its spin splittings have had only one test against measurement (Sakano et al., arXiv:1205.3005)."}, "notes": ["The bands, and so the gap, were made self-consistent with spin–orbit coupling, with no atom moved.", "The crystal has an inversion, which with time reversal keeps every level twofold, so no band's spins are split.", "Coordinates of k are in the reciprocal axes of the conventional cell.", "The remaining notes are on the crystal's structure and ground state.", "The gap in r²SCAN is typically 20 to 30% too narrow, by our tests."], "structure": {"cell": {"a": 5.07, "b": 4.068, "c": 7.424}, "sites": [["Ca", "2e", 0.25, 0, 0.1512], ["La", "2f", 0.25, 0.5, 0.6742], ["O", "2f", 0.25, 0.5, 0.3317], ["N", "2e", 0.25, 0, 0.8321]], "relaxed_in": "r²SCAN", "starting_structure": "a calculated one from the Open Quantum Materials Database"}, "values": {"r²SCAN_gap_without_the_coupling_eV": 1.65, "r²SCAN_gap_with_the_coupling_eV": 1.64, "valence_top_at": "near k = (0, 0.42, 0)", "conduction_bottom_at": "near k = (0, 0.33, 0)", "valence_spin_splitting_meV": 0, "valence_spin_splitting_coefficient_α_eV_Å": 0, "conduction_spin_splitting_meV": 0, "conduction_spin_splitting_coefficient_α_eV_Å": 0}, "ground_state": {"method": "r²SCAN", "program": "dft", "energy_above_hull_meV_per_atom": 129, "magnetic_order": "none"}, "notes_on_the_results": {"notes": ["Without the coupling, neither edge is a threefold level that lies clear of the other bands, so no split-off energy is given."]}, "run_times": {"this_property": ["r²SCAN+SOC single point with band energies (8 atoms, 72 k-points, with a search for the band edges over many further k-points): 13 s on 16 vCPUs (Intel Xeon)."]}}